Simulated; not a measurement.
{"formula": "BaMnRuAs2", "space_group": "I-4m2", "property": "orbital make-up of the electronic states", "method": {"name": "r²SCAN, with Löwdin's projections of the states", "program": "our DFT code", "known_error": "In our tests on 61 crystals, our DFT code and VASP agreed within 0.05 eV on a centre and 1 point on a share nine times in ten, but another choice of orbitals often changes a share by 10 to 60% of itself, and typically moves a centre by 0.1 eV, or by 0.3 for an early metal's d and 0.7 for a metal's p."}, "notes": ["Our DFT code projects the states on free atoms' orbitals, made orthogonal by Löwdin's method, and our own script averages over energy, so counts and shares are approximate.", "A shell's centre is the mean energy of the middle 80% of its filled states, over all its element's atoms, and its marks are the means around their 10% and 90% points. Its count includes its share of the bonds, so a formally empty shell has one too.", "Energies are from the Fermi level, and states are counted down to −12 eV, or −17 for Ba 5p, As 4s and As 4p. A shell may have gaps between its marks, so its centre is a mean and needn't be a level. Weight in a distant band can pull a mark far out, and the centre too.", "Densities of states are of both spins, and are converged to about 5%, except beside narrow peaks and in dips. Those at the Fermi level are averaged over about 0.1 eV, so beside a steep edge they take in its tail.", "The rest of the states lies in shells that aren't named, such as most elements' outer s, or in no orbital, as between the atoms. Most metals' empty p shells aren't projected on, so their neighbours' counts and shares take in part of that weight.", "The empty d shell of Ba is projected on for the shares, and not for the counts.", "The d shell of Ba is wide enough to take in part of the neighbours' states, so its weight at the Fermi level can be too high.", "These states are calculated without spin–orbit coupling, which would split Ba 5p.", "The remaining notes are on the crystal's structure and ground state.", "r²SCAN can give a metal moments that are too large, or that the real one lacks, and can choose the wrong order."], "caution": "The crystal's structure or ground state is in some doubt; see the notes after the results.", "structure": {"cell": {"a": 3.999, "c": 13.432}, "sites": [["Ba", "2a", 0, 0, 0], ["Mn", "2c", 0, 0.5, 0.25], ["Ru", "2d", 0, 0.5, 0.75], ["As", "4e", 0, 0, 0.3571]], "relaxed_in": "r²SCAN", "starting_structure": "a calculated one from the Open Quantum Materials Database"}, "values": {"filled_shells": {"Ba 5p": {"electrons_per_atom": 6.0, "centre_eV": -14.15, "lower_mark_eV": -14.6, "upper_mark_eV": -13.2}, "Mn 3d": {"electrons_per_atom": 5.7, "centre_eV": -3.08, "lower_mark_eV": -4.8, "upper_mark_eV": -1.2}, "Ru 4d": {"electrons_per_atom": 7.5, "centre_eV": -2.69, "lower_mark_eV": -5.0, "upper_mark_eV": -0.8}, "As 4s": {"electrons_per_atom": 1.7, "centre_eV": -11.63, "lower_mark_eV": -12.6, "upper_mark_eV": -7.9}, "As 4p": {"electrons_per_atom": 4.1, "centre_eV": -3.76, "lower_mark_eV": -5.4, "upper_mark_eV": -1.3}}, "states_at_the_fermi_level_per_eV_per_atom": 0.49, "mean_states_per_eV_per_atom_in_ranges_from_the_fermi_level": {"−1.5 to 0 eV": 0.55, "−0.3 to 0 eV": 0.55, "0 to 0.3 eV": 0.49, "0 to 1.5 eV": 0.72}, "shares_at_the_fermi_level_percent": {"Ru 4d": 36, "As 4p": 22, "Mn 3d": 18, "Ba 5d": 15, "As 4s": 2, "the rest": 7}, "states_at_the_fermi_level_per_eV_per_atom_of_its_element": {"Ba 5d": 0.36, "Mn 3d": 0.45, "Ru 4d": 0.9, "As 4s": 0.023, "As 4p": 0.27}}, "ground_state": {"method": "r²SCAN", "program": "our DFT code", "energy_above_hull_meV_per_atom": 119, "magnetic_order": "ferromagnetic", "kind_of_order_is_decided_in_this_method": false}, "notes_on_the_results": {"notes": ["Within 1.5 eV of the Fermi level the density of states, per eV and atom and averaged over about 0.1 eV, is highest (1.14) at +1.05 eV. It stays above half of that from +0.38 to +1.38 eV. Within 1.5 eV of the Fermi level it is lowest (0.39) at −0.60 eV.", "The remaining notes are on the crystal's structure and ground state.", "The magnetic order is undecided, since the lowest states are too close to rank with confidence."]}, "run_times": {"this_property": ["Our DFT code, r²SCAN single point with density of states, 2 runs (5 atoms, 9×9×9 k-mesh, 17×17×17 k-mesh for the density of states, spin-polarised): 54 to 58 s each on 16 vCPUs (AMD EPYC).", "Of these, the runs added for the analysis of the shells (methods run: r²SCAN) used 15 vCPU-minutes.", "Of these, the runs added for the analysis of the Fermi level (methods run: r²SCAN) used 14 vCPU-minutes.", "A calculation may also rest on runs that weren't added for it."]}}